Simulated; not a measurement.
{"formula": "TiGe2O6", "space_group": "C2/c", "property": "point defect", "of": {"defect": "Cl on O's site", "site": ["O", "8f", 0.1346, 0.5232, 0.4444]}, "method": {"name": "HSE06 supercell at one k-point, with the atoms held where r²SCAN left them after a search in PBEsol, and corrected for its size", "program": "VASP 6.6.1, with our DFT code for the band gap and the permittivities, and pydefect 0.10.1 for the correction"}, "notes": ["Only the nearest neighbours are listed, so longer bonds may be left out.", "In such a compound of Ti, HSE06's gap may be too wide as well as too narrow, and the levels' depths err with it.", "The remaining notes are on the crystal's structure and ground state.", "In a wide-gap oxide of Ti, V, Nb, Ta, Mo or W, the gap in r²SCAN is typically 0 to 15% below the measured edge of absorption, by our tests."], "caution": "Some of these results are doubtful; see the notes after them.", "values": {"host_band_gap_eV": 5.13, "stable_charges": null, "transition_levels": [{"charges": "+1/-1", "above_valence_band_eV": null, "below_conduction_band_eV": null}]}, "structure": {"cell": {"a": 9.969, "b": 8.89, "c": 5.554, "beta": 109.84}, "sites": [["Ti", "4e", 0, 0.1019, 0.25], ["Ge", "8f", 0.2049, 0.4139, 0.2572], ["O", "8f", 0.1075, 0.0681, 0.6251], ["O", "8f", 0.1346, 0.5232, 0.4444], ["O", "8f", 0.1418, 0.23, 0.2448]], "relaxed_in": "r²SCAN", "starting_structure": "a calculated one from the Materials Project"}, "ground_state": {"method": "r²SCAN", "program": "our DFT code", "energy_above_hull_meV_per_atom": 51, "magnetic_order": "none"}, "notes_on_the_results": {"notes": ["Charges from +1 to −1 were calculated, in a supercell of 72 atoms whose images lie 10.0 Å apart. There, at one mean-value k-point, away from Γ, VASP relaxed 14 defect structures with PBEsol, and then, with r²SCAN, the best at each charge that the defect held. A relaxation stops, often at its first step in the second functional, once it is predicted to gain under 4 meV more in the first or 8 meV in the second, and that gain is counted. One that runs out of steps may have up to 50 meV left. The size correction (after Kumagai and Oba) uses a static permittivity of 9.3 to 13.0 by axis. Of two sites it is on the one that is lowest at a charge of +1, by 0.08 eV in PBEsol. Its other charges were started only there, and on another site its levels may differ.", "VASP then ran HSE06 on three of the defect's structures and on the perfect cell, with the atoms held. Those are the states that were stable in r²SCAN or might become so, and the hybrid hasn't tested any other charge. The valence-band top is the perfect cell's highest level, moved by r²SCAN's step from its k-point to the true top, and the gap of 5.1 eV is HSE06's by our DFT code.", "The study in r²SCAN has these doubts. At a charge of −1, but for the move of the conduction-band bottom to HSE06's, electrons are bound hardly more deeply than in the perfect crystal, if at all, and may lie on the host. So that charge isn't counted. Whether a charge more negative than +1 is stable isn't known, since that turns on an energy that this method can't give. The hybrid ran only on its structures, so a level beside a charge of −1 isn't settled here either.", "As the Fermi level rises through the gap, the defect's charge seems to go from +1 to −1. (+1/−1) isn't settled, and came out 4.00 eV above the valence-band top and 1.12 eV below the conduction-band bottom. It takes more than one electron at once (negative U), and there the charge 0 lies 0.53 eV higher.", "Counting from the valence-band top, the study from r²SCAN's energies, in the same gap, has (+1/−1) at 3.87 eV. Not all of that study's levels are settled.", "At a charge of +1, it has 2 Ge at 2.17 to 2.40 Å, where O had 2 Ge at 1.73 Å, and lies 0.4 Å off the site. At a charge of −1, it has 1 Ge at 2.07 Å, where O had 2 Ge at 1.73 Å (of which 1 Ge is now 3.41 Å away), and lies 0.8 Å off the site, and one Ge atom has moved 1.3 Å away from the defect's site.", "At a charge of +1 at least one starting structure didn't settle, or rearranged the whole cell, and is left out. It didn't settle on every site, so a lower one may have been missed.", "The remaining notes are on the crystal's structure and ground state.", "The crystal's relaxation moved far from the starting structure."], "on_the_method": {"known_error": "Twenty donors' levels were 0.13 eV from measured ones on average, but the eight deeper than 0.1 eV were 0.3 off and the worst 1.2."}}, "run_times": {"this_property": ["Our DFT code, r²SCAN single point (18 atoms, 36 k-points): 6 s on 4 vCPUs (AMD EPYC).", "Our DFT code, HSE06 single point with band energies (18 atoms, 30 k-points, bands at 3 k-points): 42 s on 16 vCPUs (AMD EPYC).", "Our DFT code, r²SCAN single point with band energies (18 atoms, 90 k-points, bands at 4 k-points): 39 s on 4 vCPUs (AMD EPYC 7R43).", "Our DFT code, r²SCAN DFPT Γ-point phonons, permittivity and Born charges with their ground state (18 atoms, 36 k-points, further k-points of its own for the field's response): 60 s on 16 vCPUs (Intel Xeon).", "pydefect, finite-size charge corrections, 14 runs: 1 to 3 s each on 4 vCPUs, summing to 31 s.", "Its runs, timed or not, include those on the perfect crystal, and the semilocal search for the defect's structures."]}}